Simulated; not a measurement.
{"formula": "AgRh(PO4)2", "space_group": "P-1", "property": "magnetic moments under pressure", "method": {"name": "r²SCAN, from cells of slightly less and more volume with the shape and atoms relaxed, at 0 K", "program": "dft", "known_error": "In our tests of r²SCAN on three strongly magnetic metals, the net moment's fall with pressure was within 12% of the measured one in two of them, but three times too small in YFe₂, and in 29 crystals whose d ln m/d ln V was 1 or more, another meta-GGA found no magnetic order in half, and typically differed by a factor of two in the rest."}, "notes": ["The remaining notes are on the crystal's structure and ground state.", "Without a U, r²SCAN can turn an insulating oxide or halide with moments into a metal.", "r²SCAN can give a metal moments that are too large, or that the real one lacks, and can choose the wrong order."], "caution": "The crystal's structure or ground state is in some doubt; see the notes after the results.", "structure": {"cell": {"a": 4.702, "b": 4.836, "c": 6.983, "alpha": 85.86, "beta": 88.98, "gamma": 66.1}, "sites": [["Ag", "1a", 0, 0, 0], ["Rh", "1b", 0, 0, 0.5], ["P", "2i", 0.3541, 0.3359, 0.719], ["O", "2i", 0.2383, 0.2396, 0.5421], ["O", "2i", 0.25, 0.2603, 0.9132], ["O", "2i", 0.2609, 0.6835, 0.6943], ["O", "2i", 0.2788, 0.8204, 0.2819]], "relaxed_in": "r²SCAN", "starting_structure": "a calculated one, made by putting other elements into a structure from the Materials Project or the Crystallography Open Database and relaxing it with the learned potential PET-OMat"}, "values": {"log_moment_slope_with_log_volume": 0.39, "hydrostatic_bulk_modulus_GPa": 62.2}, "ground_state": {"method": "r²SCAN", "program": "dft", "energy_above_hull_meV_per_atom": 25, "magnetic_order": "ferromagnetic", "kind_of_order_is_decided_in_this_method": false}, "notes_on_the_results": {"notes": ["With 2% less and more volume (steps of 0.02 in ln V), and the shape and atoms relaxed, in the same magnetic order, the pressure changes by +1.35 and −1.14 GPa, which is a bulk modulus of 62.2 GPa. Each 1% of volume changes a by 0.21%, b by 0.43% and c by 0.57%, and the angles too.", "The integral of the spin density's size, which is 0.17 μB per atom, changes by −0.95% when squeezed and by +0.62% when stretched, so d ln m/d ln V is 0.39. The net moment changes by −0.018 and +0.012 μB per formula unit.", "The remaining notes are on the crystal's structure and ground state.", "The crystal's relaxation began in space group C2/m with 12 atoms in the primitive cell, and didn't keep that symmetry.", "The magnetic order is undecided, since the lowest states are too close to rank with confidence.", "The ground state leaves out spin–orbit coupling, which is strong on Rh, and can change or remove the moments, and with them the order and any gap."]}, "run_times": {"this_property": ["r²SCAN relaxation in a fixed cell, 9 runs (24 atoms, 320 k-points, spin-polarised): from 2.4 min (3 steps) to 3.8 min (5 steps) on 16 vCPUs (AMD EPYC), summing to 28 min."]}}